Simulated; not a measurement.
{"formula": "Ag3NiBr2F6", "space_group": "C2/m", "property": "magnetic ground state among collinear orders", "method": {"name": "r²SCAN+U (U = 2.4 eV on Ni)", "program": "dft", "known_error": "On oxides and halides with a U in our tests, it told rightly whether a magnet has a net moment or is an antiferromagnet in 158 of 184, missed measured ordered moments by 0.3 μB on average, and gave an order to 10 of 11 that really have none. Its competing phases and elements may have used any of our builds. Put on one zero, their energies agreed within 0.13 meV per atom in nine of ten, but about one magnetic run in fifty ended in another state."}, "notes": ["The moments are spins alone, and a site's is that within a sphere whose radius is about 0.4 of its atom's shortest bond.", "A label such as Ag2 counts that element's sites, in the structure's order."], "caution": "Some of these results are doubtful; see the notes after them.", "values": {"magnetic_order": "antiferromagnetic", "kind_of_order_is_decided_in_this_method": true, "net_moment_μB_per_formula_unit": 0.0, "site_moments_μB": {"Ag2": [0.34, -0.34], "Ni": [1.05, -1.05], "Br": [0.18, -0.18], "F1": [0.07, -0.07], "F2": [0.06, -0.06]}, "list_of_orders": [{"order": "the ground state's order (spins opposed in all of the Ni–Ni pairs at 5.31 Å and none at 6.74 Å)", "energy_meV_per_magnetic_atom": -56}, {"order": "spins opposed in all of the Ni–Ni pairs at 5.31 Å and all at 6.74 Å", "energy_meV_per_magnetic_atom": -48}, {"order": "parallel spins on Ni with Ag2 opposed", "energy_meV_per_magnetic_atom": -43}, {"order": "parallel spins", "energy_meV_per_magnetic_atom": 0}]}, "structure": {"cell": {"a": 11.904, "b": 6.303, "c": 5.314, "beta": 96.06}, "sites": [["Ag", "2a", 0, 0, 0], ["Ag", "4f", 0.25, 0.25, 0.5], ["Ni", "2d", 0, 0.5, 0.5], ["Br", "4i", 0.1975, 0, 0.851], ["F", "4i", 0.3799, 0, 0.2704], ["F", "8j", 0.0764, 0.2755, 0.3255]], "relaxed_in": "r²SCAN+U (U = 2.4 eV on Ni)", "starting_structure": "a calculated one from the Alexandria database"}, "ground_state": {"method": "r²SCAN+U", "program": "dft", "energy_above_hull_meV_per_atom": 113}, "notes_on_the_results": {"notes": ["By their coarse meshes of k-points, the list's energies can be several meV off.", "Spins are opposed in all of the Ni–Ni pairs at 5.31 Å and in none at 6.30 Å. The spins form alternating (001) layers, 5.3 Å apart.", "This is the lowest state found from 21 collinear starts. The list's distances and energies, per Ni, are from rougher runs with fewer k-points, on one structure close to the final one. With the two compared states relaxed and with the full k-points, this state lies 9.1 meV per Ni below the state whose large Ni spins are parallel. The list leaves out further states, from −43 up.", "The electrons with a U may settle in several states, and this is the lowest that a search found in this cell.", "The crystal comes out as a metal with its U, which suits insulators: a U favours moments, and an order of charges or orbitals that would open a gap can be missed."]}}